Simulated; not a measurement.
{"formula": "C7H8BBrO3", "space_group": "P-1", "property": "relaxed structure and formation energy", "method": {"name": "r²SCAN+rVV10", "program": "dft", "known_error": "On molecular and organic crystals with hydrogen in our tests, none with a Hubbard U, it put 14 formation energies 0.1 eV per atom below their measured enthalpies, and made volumes 5% too small, on average. Its competing phases and elements may have used any of our builds. Put on one zero, their energies agreed within 0.13 meV per atom in nine of ten, but about one magnetic run in fifty ended in another state."}, "notes": ["The hull is built from a list of measured and predicted phases of these elements, in the same method. Most of those were relaxed by a learned potential and then loosely by DFT, which in a few left the potential's cell as it was.", "The formation energy leaves out zero-point energy, which matters with so much hydrogen.", "The cohesive energy is relative to free atoms, and not to free molecules.", "An organic compound can lie far above the hull and still keep, since its bonds change only over high barriers.", "The groups are judged by their atoms' distances, and leave out bonds to metals.", "A label such as C1 counts that element's sites, in the structure's order.", "Our list of phases has no other structure of this formula, so none was compared.", "In a crystal of molecules, the gap in r²SCAN+rVV10 was typically 35 to 45% narrower than by G₀W₀ in our tests."], "values": {"formation_energy_eV_per_atom": -0.456, "energy_above_hull_meV_per_atom": 222, "cohesive_energy_eV_per_atom": 4.91, "band_gap_eV": 3.44, "gap_is_direct": false, "least_direct_gap_eV": 3.47, "density_g_per_cm3": 1.85, "volume_Å3_per_atom": 10.34, "magnetic_order": "none", "covalent_groups_of_non_metals_per_formula_unit": {"C7H8BBrO3": 1}, "dimensions_of_bonding": 0, "is_polar": false, "nearest_neighbours_Å": {"H–O": 0.97, "C–H": 1.08, "B–O": 1.36, "C–O": 1.36, "C–C": 1.38, "C–Br": 1.91}, "neighbours": {"C1": "1 O at 1.36 Å and 2 C at 1.39 and 1.41 Å", "C2, C5 and C7": "1 H at 1.08 Å and 2 C at 1.38 to 1.40 Å (C–C–C 120 to 121°)", "C3": "2 C at 1.40 and 1.41 Å (118° apart) and 1 B at 1.57 Å", "C4": "3 H at 1.09 Å and 1 O at 1.43 Å", "C6": "2 C at 1.38 Å (121° apart) and 1 Br at 1.91 Å", "H1, H2, H3, H4, H5 and H7": "1 C at 1.08 to 1.09 Å", "H6 and H8": "1 O at 0.97 to 0.98 Å, facing 1 O at 1.77 to 1.84 Å (O–H···O 141 to 173°)", "B": "2 O at 1.36 and 1.38 Å (119° apart) and 1 C at 1.57 Å", "O1": "2 C at 1.36 and 1.43 Å (118° apart)", "O2 and O3": "1 H at 0.97 to 0.98 Å and 1 B at 1.36 to 1.38 Å", "Br": "1 C at 1.91 Å"}, "lowest_mixture_of_other_formulas": [{"formula": "C", "share_of_atoms": 0.3}, {"formula": "CH4", "space_group": "I-43m", "share_of_atoms": 0.25, "formation_energy_eV_per_atom": -0.258, "structure_is_from": "the Materials Project"}, {"formula": "(H3O)Br", "space_group": "R3m", "share_of_atoms": 0.25, "formation_energy_eV_per_atom": -0.827, "structure_is_from": "the Materials Project"}, {"formula": "HBO2", "space_group": "P2_1/c", "share_of_atoms": 0.2, "formation_energy_eV_per_atom": -2.038, "structure_is_from": "the Materials Project"}], "energy_above_that_mixture_meV_per_atom": 222}, "measured": ["Measured at an unlisted temperature: a = 7.606 Å, b = 8.082 Å, c = 8.250 Å, α = 68.67°, β = 69.49° and γ = 85.84° (Qiu et al., Organic letters, 2010; COD 1503312). The relaxed volume is 6.4% smaller. In the measured cell, the relaxed fractional coordinates put every atom but H within 0.11 Å of its measured place, and every H within 0.40 Å. A measured place of H is often rough, above all where it was found with X-rays, which hardly see H and put it too near the atom that it is bonded to.", "Measured: volume 11.04 Å³/atom (296 K, diffraction)."], "structure": {"cell": {"a": 7.395, "b": 7.8, "c": 8.143, "alpha": 69.29, "beta": 70.87, "gamma": 87.76}, "sites": [["C", "2i", 0.0064, 0.2521, 0.321], ["C", "2i", 0.0578, 0.7446, 0.3716], ["C", "2i", 0.067, 0.2203, 0.4753], ["C", "2i", 0.0658, 0.2206, 0.0263], ["C", "2i", 0.1727, 0.6853, 0.6786], ["C", "2i", 0.2349, 0.681, 0.3723], ["C", "2i", 0.2937, 0.6514, 0.5242], ["H", "2i", 0.0139, 0.7693, 0.2515], ["H", "2i", 0.0617, 0.8756, 0.9191], ["H", "2i", 0.0332, 0.3595, 0.9552], ["H", "2i", 0.1836, 0.181, 0.929], ["H", "2i", 0.2229, 0.6662, 0.7943], ["H", "2i", 0.343, 0.1291, 0.2391], ["H", "2i", 0.4343, 0.6076, 0.523], ["H", "2i", 0.4168, 0.0401, 0.6492], ["B", "2i", 0.2617, 0.1398, 0.487], ["O", "2i", 0.1314, 0.2157, 0.1744], ["O", "2i", 0.3008, 0.105, 0.6469], ["O", "2i", 0.3924, 0.1024, 0.3416], ["Br", "2i", 0.4024, 0.6384, 0.158]], "relaxed_in": "r²SCAN+rVV10", "before_relaxation": {"source": "a measured one from the Crystallography Open Database", "space_group": "P-1", "cell": {"a": 7.606, "b": 8.082, "c": 8.25, "alpha": 68.67, "beta": 69.49, "gamma": 85.84}, "sites": [["C", "2i", 0.0136, 0.2525, 0.3213], ["C", "2i", 0.0527, 0.7419, 0.3751], ["C", "2i", 0.0711, 0.2199, 0.473], ["C", "2i", 0.0785, 0.2153, 0.029], ["C", "2i", 0.1614, 0.6875, 0.6769], ["C", "2i", 0.2271, 0.6795, 0.3769], ["C", "2i", 0.2831, 0.652, 0.5218], ["H", "2i", 0.0179, 0.7584, 0.2731], ["H", "2i", 0.0287, 0.867, 0.9213], ["H", "2i", 0.0449, 0.3332, 0.9707], ["H", "2i", 0.1786, 0.1822, 0.9389], ["H", "2i", 0.1985, 0.6707, 0.7776], ["H", "2i", 0.342, 0.081, 0.277], ["H", "2i", 0.4008, 0.61, 0.5194], ["H", "2i", 0.4019, 0.0658, 0.6316], ["B", "2i", 0.2624, 0.1396, 0.486], ["O", "2i", 0.1393, 0.2117, 0.1761], ["O", "2i", 0.2985, 0.1072, 0.6423], ["O", "2i", 0.3948, 0.1004, 0.3402], ["Br", "2i", 0.3944, 0.633, 0.1629]]}}, "notes_on_the_results": {"notes": ["DFT reaches this structure both by itself and after a learned potential has taken the relaxation's first steps. No distortion of lower symmetry was looked for, except any that an order of spins or orbitals brings, so the crystal may be unstable against one.", "Its volume ends 6% smaller than in the measured structure from which it began. The calculation leaves out thermal and zero-point expansion.", "The strongest bonds, judged by their lengths, form separate C₇H₈BO₃Br groups, and the shortest contact between those is H–O at 1.77 Å. Between atoms other than H it is O–O at 2.74 Å.", "The formation energy is relative to graphite, H₂ molecules, α-rhombohedral B, O₂ molecules and solid Br₂.", "No moments survive from a start with parallel spins.", "The band gap is indirect, from the zone-boundary point k = (0, 0.5, 0.5) to the zone-boundary point k = (0, 0.5, 0). The least direct gap lies at the zone-boundary point k = (0, 0.5, 0.5). Here k is in the reciprocal axes of the conventional cell."]}, "run_times": {"relaxation_and_ground_state": ["The learned potential PET-MAD, first guess at the structure, which DFT may not use (40 atoms): 18 s on 4 vCPUs (Intel Xeon).", "r²SCAN+rVV10 single point, 2 runs (40 atoms, 3×3×3 k-mesh, spin-polarised): 9 to 10 s each on 16 vCPUs (AMD EPYC).", "r²SCAN+rVV10 relaxation, 4 runs (40 atoms): from 9 s (3×3×3 k-mesh, 2 steps) to 31 s (3×3×3 k-mesh, 16 steps) on 16 vCPUs (AMD EPYC), summing to 72 s.", "r²SCAN+rVV10 single point with band energies, 3 runs (40 atoms, 3×3×3 k-mesh): from 7 s (bands at 15 k-points) to 15 s (bands at 59 k-points) on 16 vCPUs (AMD EPYC), summing to 36 s.", "Together these used 35 vCPU-minutes."]}}